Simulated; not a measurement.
{"film": "amorphous In–Ga–Zn oxide (In:Ga:Zn = 5:1:3)", "defect": "an added H₂ molecule", "series": "H₂ molecules in amorphous In–Ga–Zn oxide (In:Ga:Zn = 5:1:3), from site to site", "method": "Plane-wave PAW DFT in our DFT code, at the one k-point (¼, ¼, ¼) and at the film's own fixed lattice. r²SCAN found the structures, with the middle of a smooth cutoff at 330 eV in the searches and then at 540 eV. HSE06, DD-PBE0 and HISS are single points at those structures, at 510 eV. DD-PBE0 has 1/ε∞ = 0.255 of exact exchange, by the film's calculated ε∞, and HISS is a double range-separated hybrid. An even number of electrons was relaxed without spin, and then tested for a lower magnetic state in r²SCAN, but in the hybrids only at saddles with a narrow gap. \"HSE06, relaxed\" is no single point, but has each structure converged again in HSE06. At each charge DFT relaxed starting structures about the site, and for a full shell that stayed there a learned potential proposed more. The lowest form at the site was taken, which needn't be the lowest in the cell. Where hops were searched, it then settled, step by step, into any lower minimum that it reaches with its electrons kept, either over less than 0.2 eV or, if that minimum is no hop away, by a way no higher than its lowest hop. Values are for the settled form unless they say otherwise. Only intact H₂ was searched, and a split pair may lie lower. Its turning is treated as a harmonic vibration, which is crude in a wide void. A formation energy has the Fermi level at the conduction edge, counts O from ½O₂ and H from ½H₂ at rest, and has Kumagai and Oba's correction for a charge's images. A level (q/q′) is the Fermi level at which those charges tie. Levels are counted from the same method's conduction edge in the perfect cell, with its atoms at rest, so a negative one is in the gap and a positive one in the band. That edge is at Γ, from a 2×2×2 mesh. Electrons that spread over more than a quarter of the atoms are the band's, and give no value. Atoms' shares and charges, lengths and harmonic wavenumbers are r²SCAN's. A free energy adds the ideal gas and three modes for each atom that comes or goes, and no other change in the film's vibrations or edges. To see whether the glass itself had relaxed, each full shell's form was undone, with any missing O put back in the best of up to 25 holes. A form one hop away wasn't, and may include such a gain. It's the end of one of the lowest few hops, and others may end lower. In, Ga and Zn count as bonded to O within 2.65, 2.35 and 2.5 Å, and to H within 2.45, 2.2 and 2.25. A bond to O is broken or made if it passes that by 0.15 Å on both sides. Coordinates are in Å from the O, the vacant site, the H or the middle of two H.", "film's_making": "The film is modelled by 6 cubic, periodic and stoichiometric cells of 168 atoms, with no surface and no hydrogen of their own. A learned potential cooled each from a melt, at 10 K/ps from 1,900 to 700 K, at no pressure. 2 more of this film's cells were dropped for beginning to crystallise. r²SCAN relaxed the cells to zero pressure, though a cube keeps a shear stress of about 1 GPa, and aged them: it put a vacancy (neutral, and +2) or a proton at each O, or a hydride beside each metal atom, relaxed, undid that and relaxed again, and kept any form that was over 0.04 eV lower with no O–O or metal–metal bond. A wider search can still find lower ones. A sputtered or ALD film isn't made so, and its structure may differ.", "known_errors": "At 34 sites r²SCAN's search was repeated with twice the effort and another seed. Of their 60 forms, 49 kept their energy within 0.05 eV. Seven came out lower, by up to 0.4 eV (about 30% of r²SCAN's gap), and four higher, by up to 0.75. Forms in five compositions were relaxed again in cells eight times as large, in r²SCAN at the lower cutoff and with no new search. Some bare vacancies then gave their electrons to the band, and fell by 0.4 to 1.5 eV (30% of r²SCAN's gap or more), so the small cell can hold forms that a film wouldn't. They were all three neutral ones whose filled level lay within 0.3 eV of the conduction edge, three of 13 from there to 0.7, and seven of nine at +1 within 0.6, but none of 13 deeper forms. With electrons kept at the defect, 39 levels moved by 0.05 eV (root mean square; 4% of that gap), and 81 formation energies by 0.06, but 20 others, in which more than five atoms move over 0.5 Å, by 0.18 (15%). At the same structures, 16 r²SCAN levels differed in VASP by 0.04 eV, and 40 formation energies by 0.07 (root mean squares; 3 and 5% of the gap). From each method's conduction edge, 29 levels lay on average 0.57 eV higher in r²SCAN than in the RPA with G₀W₀'s edge, and 0.40 higher in HSE06 (19 and 14% of G₀W₀'s gap). DD-PBE0's and HISS's differed from the RPA's by 2 and 5% of it (root mean squares), though their gaps are 17% wider.", "lab_check": "We found no measured energy of H₂ in such a film, so that is unchecked. In crystalline ZnO, r²SCAN's harmonic H–H stretch was 1.4% under the one that measured lines imply.", "cell": {"atoms": "In40 Ga8 Zn24 O96", "side_Å": 12.97, "film's_density_g/cm³": 6.31}, "site": "cell 5, site 77, an O that was chosen beside its cell's widest void", "cell's_gap_eV": {"r²SCAN": 0.99, "HSE06": 2.06, "DD-PBE0": 2.79, "HISS": 2.96, "HSE06, relaxed": 2.12}, "charges": [{"charge": "0", "starting_structures": "33, of which 4 went to another place or bonding", "hydrogen_is": "H₂", "hydrogen": [{"nearest_O_Å": 2.365, "other_H_Å": 0.749, "Bader_charge_e": 0.03}, {"nearest_O_Å": 2.711, "other_H_Å": 0.749, "Bader_charge_e": -0.05}], "from_the_chosen_site_Å": 2.6, "film's_change": {"furthest_move": "O by 0.09 Å"}, "atoms_within_3.5_Å_xyz": "H 0.16 -0.06 0.33; H -0.16 0.06 -0.33; Zn -1.66 -1.01 1.84; O -0.10 -0.01 2.68; O 2.36 0.71 -1.10; Zn -2.28 -0.48 -1.71; O -2.67 -1.25 0.07; Ga 1.77 2.34 -0.41; O 2.37 -0.79 1.74; O -1.03 -2.08 -1.98; O 1.30 2.38 1.40; Zn -1.47 2.70 -0.81; In -1.03 1.80 2.45; O 0.35 2.84 -1.47; O -0.78 -2.85 1.45; Zn 2.09 0.92 2.50; O 2.09 -2.65 -0.42; O -2.39 1.42 -1.98; In 3.35 -0.81 -0.03", "H's_wavenumbers_cm⁻¹": [4278, 493, 396, 340, 293, 145], "formation_energy_eV": {"r²SCAN": 0.03, "HSE06": 0.13, "DD-PBE0": 0.12, "HISS": 0.06, "HSE06, relaxed": 0.13}, "a_lower_form_one_hop_away": {"hop": "from H₂ to one H on metal and a hydroxyl", "barrier_in_r²SCAN_eV": 0.75, "formation_energy_eV": {"r²SCAN": -0.63, "HSE06": -0.59, "DD-PBE0": -0.6, "HISS": -0.64, "HSE06, relaxed": -0.56}}, "to_add_for_a_free_energy_eV": {"for its H, against 0.05 bar of H₂": {"100 °C": 0.54, "250 °C": 0.74, "400 °C": 0.92}}}], "note_on_the_runs": "A run of rough relaxations has up to four, with the time of all and the steps of the longest.", "run_times": ["rough r²SCAN relaxations of a search, in our DFT code, 11 runs (168 to 170 atoms): 56 to 563 s each on 8 vCPUs (AMD EPYC).", "relaxations with a learned potential, and not DFT (170 atoms): 8 s on one shared H100.", "r²SCAN relaxation and single point, in our DFT code, 2 runs (168 to 170 atoms): 267 to 303 s each on 8 vCPUs (AMD EPYC).", "single points in HSE06, DD-PBE0, HISS, with the search for lower states, in our DFT code, 2 runs (168 to 170 atoms): 54 to 69 s each on one H200.", "HSE06 relaxation and single point, in our DFT code, 2 runs (168 to 170 atoms): 24 s each on one H200.", "r²SCAN force constants by finite differences, in our DFT code (170 atoms): 478 s on 8 vCPUs (Intel Xeon).", "the molecule H₂ in each method, in our DFT code (2 atoms): 44 s on one H200.", "single points in r²SCAN, HSE06, DD-PBE0, HISS, with the search for lower states, in our DFT code (168 atoms): 136 s on one H200.", "single points in HSE06, with the search for lower states, in our DFT code (168 atoms): 36 s on one H200."]}